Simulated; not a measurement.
{"formula": "Y2IrPdSi4", "space_group": "Amm2", "property": "plasma frequency and Fermi velocity", "method": {"name": "r²SCAN", "program": "The DFT code and BoltzTraP2 26.3.1", "known_error": "In our tests on 28 metals, its plasma frequencies missed the measured ones by 13% in the median and were mostly too high, most of all in the magnets Fe and FeSn, at 1.7 and 2.6 times the measured."}, "notes": ["BoltzTraP2 interpolated the bands from 265 irreducible k-points. The sums over the Fermi surface are at 300 K, without spin–orbit coupling. The plasma frequency is Drude's, unscreened. All electrons are taken to have one mean free path λ, which isn't calculated. Correlations that make electrons heavier are left out."], "structure": {"cell": {"a": 4.156, "b": 4.124, "c": 16.744}, "sites": [["Y", "2a", 0, 0, 0], ["Y", "2b", 0.5, 0, 0.2092], ["Ir", "2a", 0, 0, 0.7837], ["Pd", "2b", 0.5, 0, 0.4317], ["Si", "2a", 0, 0, 0.3554], ["Si", "2a", 0, 0, 0.6443], ["Si", "2b", 0.5, 0, 0.5724], ["Si", "2b", 0.5, 0, 0.8537]], "relaxed_in": "r²SCAN", "starting_structure": "a calculated one from the Open Quantum Materials Database"}, "values": {"plasma_frequency_eV": 4.71, "rms_fermi_velocity_1e5_m_per_s": 6.8, "resistivity_times_mean_free_path_1e-16_ohm_m2": 15.7, "lowest_plasma_frequency_eV": 2.7, "highest_plasma_frequency_eV": 5.58, "resistivity_times_mean_free_path_along_best_axis_1e-16_ohm_m2": 11.6, "resistivity_times_mean_free_path_along_worst_axis_1e-16_ohm_m2": 45.0}, "ground_state": {"method": "r²SCAN", "program": "dft", "energy_above_hull_meV_per_atom": 43, "magnetic_order": "none"}, "notes_on_the_results": {"notes": ["The plasma frequency is 5.58 eV along b, 5.31 along a and 2.70 along c, with a root mean square of 4.71. On their own k-mesh, these sums have 0.33 states per eV and atom at the Fermi level.", "The resistivity times λ is 11.6 × 10⁻¹⁶ Ω m² along b, 12.2 along a and 45.0 along c, with a harmonic mean of 15.7."]}, "run_times": {"this_property": ["r²SCAN single point with band energies (8 atoms, 320 k-points, bands at 112 k-points): 28 s on 4 vCPUs (AMD EPYC).", "r²SCAN single point with band energies, 2 runs (8 atoms, 320 k-points): 11 s (bands at 265 k-points) and 12 s (bands at 320 k-points) on 16 vCPUs (AMD EPYC).", "BoltzTraP2, band interpolation and Boltzmann transport, 2 runs (8 atoms, 5 bands): 7 s (265 irreducible k-points) and 8 s (112 irreducible k-points) on 4 vCPUs (Intel Xeon).", "Together these used 9.0 vCPU-minutes."]}}